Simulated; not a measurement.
{"material": "amorphous SiO₂/largely crystalline HfO₂ with an oxide layer of 75% P and 25% Ba", "family": "dipole layers between amorphous silica and largely crystalline hafnia", "design": {"dopant": "P", "codopant": "Ba", "share": 25}, "added_cations_1e14_per_cm2": {"Ba": 1.81, "P": 5.44}, "method": "Learned potentials made this structure. NEP89 quenched the two films, and PET-MAD relaxed them, and then, with every mass set to 25 u, melted the middle of the stack at 5000 K, held it at 3200 K for 4.5 ps, cooled it to 1400 K in 9 ps and then to 100 K, and relaxed it. r²SCAN at 500 eV (PAW, Γ point, dipole correction) then relaxed it for up to 12 steps, towards 0.12 eV/Å. Atoms tagged 0 stayed where the potentials put them, and those tagged 2 moved as one body. The undoped stacks' and crystalline oxides' values were calculated beforehand in the DFT code, with the same PAW files. A threshold shift is the vacuum step of a blank, which is the same stack with a layer of HfO₂, less this stack's. In trials with P alone, no chain of bonds joined the silica to the hafnia in 3 of 16 cells. The shift of such a cell is that of two separate faces with the oxide between them, and not of a bonded gate stack.", "check_against_measurements": "This method missed its check: for six elements, differences between mean shifts were 0.32 V off, where 0.25 was allowed and predicting no change gives 0.44. That supports a large change's direction, and not its size. The other quantities are unchecked. No measured shift was compared for Ba. No measured shift was compared for P.", "limits": "There is no silicon channel, gate metal or fixed charge, and the layer was put at the interface by hand. The potentials have no explicit long-range electrostatics. PET-MAD's energies favour large dipoles more than r²SCAN's do, so it probably exaggerates differences between layers. The slab's free faces can set its gap. The melt's height is fixed by an assumed volume for each oxide, which the added thickness mostly repeats.", "note": "This is one small glass. Its step scatters from glass to glass by 0.6 to 1.2 V, depending on the layer, so only the mean of many is a prediction. A state's shares are as the DFT code divides it among the atoms, and another division would give other shares.", "zero_of_the_shifts": "The blank only adds HfO₂ to HfO₂, which should shift nothing, yet its vacuum step lies 0.26 ± 0.05 V from that of the stack with no layer, for an unknown cause. So the zero of these shifts is unsure by about that much, and those from the blank were mostly more negative than the measured ones.", "threshold_shift_of_all_cells_V": {"mean": -0.817, "standard_error": 0.097, "cells": 127, "mean_from_the_stack_with_no_layer": -0.553}, "r2SCAN": {"vacuum_step_hafnia_less_silica_eV": -1.412, "slab_gap_eV": 4.227, "highest_filled_state_shares": {"O": 0.94, "Si": 0.05, "Hf": 0.0, "P": 0.0, "Ba": 0.02}, "lowest_empty_state_shares": {"O": 0.39, "Si": 0.0, "Hf": 0.61, "P": 0.0, "Ba": 0.0}, "threshold_shift_V": -0.081, "largest_force_left_eV_per_angstrom": 0.114, "dopants": {"Ba": {"effective_coordination_number": 4.97, "oxygen_bond_angstrom": 2.716, "share_of_its_oxygens_on_Si": 0.58, "share_of_its_oxygens_on_Hf": 0.0}, "P": {"effective_coordination_number": 3.77, "oxygen_bond_angstrom": 1.536, "share_of_its_oxygens_on_Si": 0.0, "share_of_its_oxygens_on_Hf": 0.55}}, "Si_O_Si_bridges": 48, "oxygens_on_one_Si": 1, "O_O_bonds": 0}, "HSE06_on_that_structure": {"vacuum_step_hafnia_less_silica_eV": -1.502, "slab_gap_eV": 5.338}, "structure_from_the_learned_potentials": {"cell_angstrom": [10.5, 10.5, 30.0], "elements": "O Si Si O O Si Si O O Si O O Si O O O O O Si O O O O O O O O O Si O O Si O O O Si Si O O O Si O O O Si O O Si O O Si Si Si O Si O O O O Si O O Si Si Si O Si Si O O O O Hf Hf O Hf Hf O O O Hf Hf O O O O O O O O O O Hf O O O Hf Hf Hf O O O O O O Hf O Hf O O O O O O O O O Hf Hf Hf O O O Hf O O O Hf O O Hf Hf Hf O O Hf O O Hf O O Hf O Hf O O O O O O O P O P O Ba P P O O O P P O O Ba O O O", "tags": "1000101111101001001100001010101011101111000010000101110001101010001001101211121122121222121222211212211122211212112222212111111212112122221111221111111111111111111111111", "positions_angstrom": [[10.22, 0.049, 9.867], [2.773, 7.508, 5.969], [5.548, 6.995, 6.773], [3.584, 1.217, 7.714], [2.328, 1.51, 9.935], [3.217, 6.475, 8.479], [10.397, 4.89, 10.496], [2.536, 3.124, 11.958], [6.095, 10.272, 11.853], [4.554, 9.829, 11.553], [8.185, 2.567, 9.094], [2.497, 7.604, 7.568], [1.446, 2.22, 11.096], [8.548, 8.969, 5.811], [0.393, 4.509, 6.547], [10.086, 6.457, 11.281], [6.854, 7.806, 7.285], [10.115, 5.268, 8.91], [3.759, 1.076, 9.315], [4.648, 8.14, 11.798], [9.142, 8.653, 8.381], [6.147, 5.694, 6.011], [2.276, 0.732, 5.581], [8.913, 0.657, 7.348], [0.305, 3.192, 10.503], [10.33, 0.14, 5.204], [0.723, 1.083, 12.03], [8.212, 4.478, 7.255], [10.159, 10.48, 11.498], [4.796, 1.503, 5.431], [8.819, 4.427, 11.088], [2.027, 4.667, 6.501], [3.2, 7.008, 9.967], [8.667, 0.201, 12.04], [4.986, 2.093, 9.703], [0.05, 9.358, 8.802], [5.216, 3.663, 9.4], [4.216, 10.148, 9.953], [3.506, 10.428, 12.531], [1.988, 7.62, 12.134], [6.69, 4.342, 6.712], [7.545, 0.778, 5.088], [4.416, 7.71, 5.817], [2.776, 3.269, 6.091], [7.315, 0.596, 11.256], [5.593, 3.934, 7.854], [2.401, 5.958, 5.533], [9.656, 5.201, 7.363], [9.346, 6.672, 6.752], [7.276, 2.204, 11.506], [8.824, 0.057, 5.816], [2.91, 4.53, 11.256], [0.582, 7.725, 11.254], [0.835, 8.267, 9.733], [1.202, 10.078, 5.909], [2.55, 5.073, 7.989], [4.798, 6.534, 8.133], [1.544, 5.228, 10.795], [3.894, 4.356, 9.975], [6.364, 1.635, 5.844], [6.457, 4.265, 10.274], [6.475, 1.238, 7.427], [7.81, 3.337, 10.476], [3.366, 1.736, 6.198], [7.773, 1.135, 8.41], [0.888, 9.844, 7.499], [3.405, 7.135, 11.535], [8.456, 7.984, 7.077], [6.737, 3.186, 5.6], [3.761, 5.647, 12.145], [7.42, 0.201, 9.674], [1.851, 8.677, 5.315], [4.417, 3.305, 20.885], [4.576, 2.201, 24.487], [7.917, 1.57, 19.047], [9.697, 5.716, 19.436], [1.136, 8.644, 20.74], [2.825, 1.052, 24.911], [5.791, 2.811, 18.101], [4.28, 9.506, 16.026], [2.823, 10.118, 23.383], [6.329, 10.117, 23.382], [1.196, 8.092, 16.267], [4.576, 3.454, 22.905], [8.866, 9.928, 15.251], [6.328, 8.744, 24.852], [9.826, 8.743, 24.863], [8.087, 8.706, 22.9], [6.334, 7.259, 21.032], [2.824, 6.305, 24.912], [10.397, 2.178, 19.847], [4.576, 0.729, 23.096], [9.824, 4.863, 23.388], [8.076, 5.982, 23.092], [6.327, 1.052, 24.91], [2.741, 7.359, 20.965], [8.109, 8.317, 20.817], [4.576, 7.451, 24.484], [2.765, 5.979, 19.4], [1.068, 8.705, 22.9], [8.078, 3.456, 22.903], [9.829, 9.887, 21.202], [8.017, 6.902, 19.292], [1.064, 4.799, 19.308], [1.075, 0.732, 23.094], [2.822, 4.865, 23.39], [4.574, 5.979, 23.097], [0.966, 3.471, 20.808], [6.016, 4.522, 20.893], [6.327, 3.493, 24.858], [2.931, 9.884, 21.262], [8.078, 0.732, 23.092], [9.94, 0.025, 17.418], [8.224, 4.466, 18.694], [1.075, 3.454, 22.908], [2.822, 8.744, 24.851], [6.326, 6.304, 24.91], [8.078, 2.199, 24.485], [6.326, 4.866, 23.387], [6.364, 5.838, 19.409], [4.577, 8.704, 22.9], [5.532, 5.606, 14.786], [2.87, 4.678, 21.212], [6.354, 0.268, 19.4], [2.603, 2.171, 20.668], [4.999, 1.523, 20.24], [9.881, 4.707, 21.242], [8.077, 7.451, 24.483], [10.011, 7.38, 20.689], [9.822, 3.491, 24.861], [7.742, 2.942, 17.592], [3.066, 0.578, 19.579], [1.072, 7.452, 24.484], [1.494, 7.635, 18.846], [9.823, 6.3, 24.912], [9.826, 10.113, 23.385], [9.826, 1.048, 24.913], [1.073, 5.98, 23.096], [4.592, 8.336, 20.812], [5.956, 5.666, 17.34], [4.602, 6.824, 19.311], [9.708, 0.432, 19.404], [2.826, 3.494, 24.863], [1.075, 2.198, 24.49], [6.8, 8.643, 16.224], [6.413, 10.358, 14.798], [2.36, 6.068, 17.328], [10.487, 9.007, 12.082], [8.774, 1.842, 16.211], [8.042, 9.583, 19.291], [3.452, 1.924, 17.788], [7.539, 9.219, 14.912], [3.939, 4.138, 18.882], [9.695, 0.626, 16.051], [1.226, 10.236, 19.388], [6.781, 6.114, 12.568], [1.184, 7.076, 17.346], [5.769, 4.874, 16.055], [6.107, 0.31, 17.29], [0.372, 0.867, 15.2], [4.411, 3.913, 16.376], [4.338, 3.145, 17.744], [5.687, 9.865, 16.197], [6.342, 9.802, 21.218], [6.922, 3.864, 15.924], [2.07, 9.629, 14.35], [7.668, 8.231, 13.837], [10.31, 6.401, 17.557], [4.555, 9.652, 19.221]]}, "structure_after_r2SCAN": {"cell_angstrom": [10.5, 10.5, 30.0], "elements": "O Si Si O O Si Si O O Si O O Si O O O O O Si O O O O O O O O O Si O O Si O O O Si Si O O O Si O O O Si O O Si O O Si Si Si O Si O O O O Si O O Si Si Si O Si Si O O O O Hf Hf O Hf Hf O O O Hf Hf O O O O O O O O O O Hf O O O Hf Hf Hf O O O O O O Hf O Hf O O O O O O O O O Hf Hf Hf O O O Hf O O O Hf O O Hf Hf Hf O O Hf O O Hf O O Hf O Hf O O O O O O O P O P O Ba P P O O O P P O O Ba O O O", "tags": "1000101111101001001100001010101011101111000010000101110001101010001001101211121122121222121222211212211122211212112222212111111212112122221111221111111111111111111111111", "positions_angstrom": [[10.224, 0.058, 9.855], [2.773, 7.508, 5.969], [5.548, 6.995, 6.773], [3.584, 1.217, 7.714], [2.321, 1.558, 9.921], [3.217, 6.475, 8.479], [10.395, 4.899, 10.496], [2.536, 3.152, 11.961], [6.075, 10.305, 11.835], [4.533, 9.87, 11.538], [8.178, 2.571, 9.085], [2.497, 7.604, 7.568], [1.451, 2.24, 11.106], [8.548, 8.969, 5.811], [0.393, 4.509, 6.547], [10.082, 6.458, 11.297], [6.854, 7.806, 7.285], [10.115, 5.268, 8.91], [3.747, 1.098, 9.314], [4.617, 8.189, 11.8], [9.142, 8.653, 8.381], [6.147, 5.694, 6.011], [2.276, 0.732, 5.581], [8.913, 0.657, 7.348], [0.295, 3.208, 10.534], [10.33, 0.14, 5.204], [0.728, 1.092, 12.021], [8.212, 4.478, 7.255], [10.16, 10.498, 11.485], [4.796, 1.503, 5.431], [8.808, 4.441, 11.071], [2.027, 4.667, 6.501], [3.205, 7.032, 9.96], [8.663, 0.222, 12.016], [4.976, 2.109, 9.709], [0.05, 9.358, 8.802], [5.207, 3.676, 9.397], [4.193, 10.163, 9.937], [3.493, 10.513, 12.495], [1.976, 7.638, 12.125], [6.69, 4.342, 6.712], [7.545, 0.778, 5.088], [4.416, 7.71, 5.817], [2.776, 3.269, 6.091], [7.304, 0.616, 11.246], [5.593, 3.934, 7.854], [2.401, 5.958, 5.533], [9.656, 5.201, 7.363], [9.346, 6.672, 6.752], [7.272, 2.223, 11.494], [8.824, 0.057, 5.816], [2.907, 4.554, 11.252], [0.567, 7.735, 11.256], [0.823, 8.26, 9.732], [1.202, 10.078, 5.909], [2.55, 5.073, 7.989], [4.798, 6.534, 8.133], [1.543, 5.242, 10.776], [3.894, 4.384, 9.971], [6.364, 1.635, 5.844], [6.454, 4.28, 10.26], [6.475, 1.238, 7.427], [7.802, 3.352, 10.46], [3.366, 1.736, 6.198], [7.773, 1.135, 8.41], [0.888, 9.844, 7.499], [3.396, 7.164, 11.528], [8.456, 7.984, 7.077], [6.737, 3.186, 5.6], [3.75, 5.678, 12.134], [7.416, 0.203, 9.67], [1.851, 8.677, 5.315], [4.35, 3.285, 20.757], [4.507, 2.191, 24.35], [7.861, 1.546, 18.861], [9.63, 5.7, 19.291], [1.068, 8.63, 20.601], [2.756, 1.043, 24.775], [5.733, 2.717, 17.909], [4.414, 9.316, 15.742], [2.754, 10.108, 23.247], [6.259, 10.107, 23.246], [1.146, 8.089, 16.167], [4.506, 3.444, 22.769], [8.993, 9.982, 15.034], [6.259, 8.734, 24.716], [9.757, 8.733, 24.727], [8.018, 8.696, 22.764], [6.263, 7.253, 20.904], [2.754, 6.295, 24.776], [10.32, 2.154, 19.74], [4.507, 0.719, 22.96], [9.754, 4.853, 23.252], [8.006, 5.972, 22.956], [6.258, 1.042, 24.774], [2.672, 7.348, 20.838], [8.042, 8.306, 20.685], [4.506, 7.442, 24.347], [2.705, 5.96, 19.271], [0.998, 8.696, 22.764], [8.009, 3.446, 22.767], [9.762, 9.879, 21.066], [7.946, 6.877, 19.18], [1.002, 4.772, 19.176], [1.006, 0.723, 22.958], [2.753, 4.855, 23.254], [4.505, 5.969, 22.961], [0.894, 3.46, 20.675], [5.948, 4.508, 20.772], [6.258, 3.484, 24.722], [2.866, 9.881, 21.122], [8.009, 0.722, 22.955], [9.889, 0.048, 17.278], [8.157, 4.446, 18.544], [1.005, 3.444, 22.771], [2.752, 8.735, 24.715], [6.256, 6.294, 24.774], [8.009, 2.189, 24.349], [6.256, 4.856, 23.251], [6.292, 5.822, 19.292], [4.508, 8.694, 22.764], [5.451, 5.633, 14.686], [2.806, 4.666, 21.074], [6.286, 0.259, 19.239], [2.54, 2.168, 20.519], [4.937, 1.518, 20.087], [9.813, 4.698, 21.102], [8.008, 7.442, 24.347], [9.948, 7.376, 20.534], [9.752, 3.482, 24.725], [7.69, 2.934, 17.421], [2.994, 0.568, 19.444], [1.003, 7.443, 24.348], [1.44, 7.613, 18.722], [9.753, 6.29, 24.776], [9.757, 10.104, 23.249], [9.756, 1.038, 24.776], [1.004, 5.97, 22.96], [4.523, 8.33, 20.675], [5.87, 5.624, 17.231], [4.534, 6.814, 19.192], [9.639, 0.418, 19.262], [2.756, 3.484, 24.726], [1.006, 2.189, 24.353], [6.967, 8.614, 16.004], [6.524, 10.357, 14.633], [2.294, 6.041, 17.205], [10.48, 9.025, 12.072], [8.753, 1.862, 16.038], [7.971, 9.565, 19.158], [3.363, 1.914, 17.651], [7.681, 9.245, 14.704], [3.922, 4.112, 18.744], [9.728, 0.687, 15.913], [1.162, 10.218, 19.245], [6.793, 6.15, 12.495], [1.129, 7.056, 17.226], [5.686, 4.861, 15.929], [6.09, 0.194, 17.123], [0.462, 0.977, 15.162], [4.339, 3.889, 16.237], [4.285, 3.109, 17.599], [5.784, 9.765, 15.983], [6.27, 9.804, 21.072], [6.839, 3.854, 15.772], [2.091, 9.646, 14.309], [7.821, 8.276, 13.614], [10.252, 6.384, 17.422], [4.481, 9.644, 19.078]]}, "run_times": ["melt and quench of 2 cells with the learned potential PET-MAD, 64 runs (169 atoms): 2,009 to 7,471 s each on 4 vCPUs (AMD EPYC, Intel Xeon).", "r²SCAN relaxation, 128 runs (169 atoms): 152 to 1,384 s each on 16 vCPUs (AMD EPYC, Intel Xeon).", "HSE06 single point, 4 runs (169 atoms): 619 to 763 s each on 16 vCPUs (AMD EPYC)."]}